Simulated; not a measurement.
{"formula": "Ca2In9Sn", "space_group": "P4/mmm", "property": "Bader charges", "method": {"name": "r²SCAN, with Bader's analysis of the density", "program": "our DFT code", "known_error": "In our tests on over 100 crystals, our DFT code's and VASP's mean charges of an element differed by 0.01 e in the median, and by about 0.3 e at most, in perchlorates, where our DFT code's match a calculation with all the electrons."}, "notes": ["Sites are numbered by element in the order of the structure's list, and are given only where an element's atoms differ by 0.05 e or more.", "A Bader charge is not an oxidation state: in a salt it's usually smaller, and in an alloy it also counts how the atoms share the space.", "Our own script averages the atoms' charges, and gives any maximum of the density on a bond between two like atoms of a non-metal or metalloid to those atoms.", "Electrons between the atoms, as in an electride, count as an atom's unless the density has a maximum there.", "The values leave out spin–orbit coupling.", "The remaining notes are on the crystal's structure and ground state.", "r²SCAN puts grey tin, the reference for Sn, about 0.1 eV per atom too far below white tin, the metal (against the real difference in Mehl et al., arXiv:2010.07168). So a metal's formation energy can be about 0.1 eV too high for each Sn atom, as our fit to measured intermetallics also finds, with a wide scatter. That changes its energy above the hull only where elemental Sn is a competing phase."], "structure": {"cell": {"a": 4.71, "c": 14.156}, "sites": [["Ca", "2g", 0, 0, 0.3336], ["In", "1c", 0.5, 0.5, 0], ["In", "2e", 0, 0.5, 0.5], ["In", "2h", 0.5, 0.5, 0.338], ["In", "4i", 0, 0.5, 0.1656], ["Sn", "1a", 0, 0, 0]], "relaxed_in": "r²SCAN", "starting_structure": "a calculated one from the Alexandria database"}, "values": {"mean_charges_e": {"Ca": 1.31, "In": -0.28, "Sn": -0.13}, "charges_of_unlike_sites_e": {"In1": 0.0, "In2": -0.45, "In3": -0.43, "In4": -0.18}, "mean_basin_volumes_Å3": {"Ca": 14.8, "In": 28.5, "Sn": 27.9}}, "ground_state": {"method": "r²SCAN", "program": "our DFT code", "energy_above_hull_meV_per_atom": 65, "magnetic_order": "none"}, "run_times": {"this_property": ["Our DFT code, r²SCAN single point with Bader charges (12 atoms, 288 k-points): 36 s on 4 vCPUs (AMD EPYC)."]}}